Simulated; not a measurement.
{"formula": "Sr2CaLaS4", "space_group": "P2/m", "property": "plasma frequency and Fermi velocity", "method": {"name": "r²SCAN+rVV10", "program": "The DFT code and BoltzTraP2 26.3.1", "known_error": "In our tests on 28 metals, its plasma frequencies missed the measured ones by 13% in the median and were mostly too high, most of all in the magnets Fe and FeSn, at 1.7 and 2.6 times the measured."}, "notes": ["BoltzTraP2 interpolated the bands from 732 irreducible k-points. The sums over the Fermi surface are at 300 K, without spin–orbit coupling. The plasma frequency is Drude's, unscreened. All electrons are taken to have one mean free path λ, which isn't calculated. Correlations that make electrons heavier are left out."], "values": {"plasma_frequency_eV": 3.28, "rms_fermi_velocity_1e5_m_per_s": 6.52, "resistivity_times_mean_free_path_1e-16_ohm_m2": 29.9, "lowest_plasma_frequency_eV": 3.04, "highest_plasma_frequency_eV": 3.44, "resistivity_times_mean_free_path_along_best_axis_1e-16_ohm_m2": 27.7, "resistivity_times_mean_free_path_along_worst_axis_1e-16_ohm_m2": 35.4}, "structure": {"cell": {"a": 7.199, "b": 4.151, "c": 7.232, "beta": 109.34}, "sites": [["Sr", "1a", 0, 0, 0], ["Sr", "1e", 0.5, 0.5, 0], ["Ca", "1f", 0, 0.5, 0.5], ["La", "1g", 0.5, 0, 0.5], ["S", "2m", 0.2431, 0, 0.7383], ["S", "2n", 0.2484, 0.5, 0.2578]], "relaxed_in": "r²SCAN+rVV10", "starting_structure": "a calculated one from the Alexandria database"}, "ground_state": {"method": "r²SCAN+rVV10", "program": "dft", "energy_above_hull_meV_per_atom": 47, "magnetic_order": "none"}, "notes_on_the_results": {"notes": ["The plasma frequency is 3.44 eV along b, 3.35 at 2° from [101] and 3.04 at 2° from [10−1], with a root mean square of 3.28. On their own k-mesh, these sums have 0.25 states per eV and atom at the Fermi level.", "The resistivity times λ is 27.7 × 10⁻¹⁶ Ω m² along b, 27.8 along [101] and 35.4 along [10−1], with a harmonic mean of 29.9."]}, "run_times": {"this_property": ["r²SCAN+rVV10 single point with band energies, 5 runs (8 atoms, 240 k-points): from 8 s (bands at 113 k-points) to 16 s (bands at 732 k-points) on 16 vCPUs (AMD EPYC), summing to 57 s.", "BoltzTraP2, band interpolation and Boltzmann transport, 3 runs (8 atoms, 2 bands): from 3 s (113 irreducible k-points) to 5 s (732 irreducible k-points) on 4 vCPUs (AMD EPYC), summing to 12 s.", "Together these used 16 vCPU-minutes."]}}